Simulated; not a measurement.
{"formula": "KNbOBr2Cl2", "space_group": "C2", "property": "electric field gradients and quadrupole couplings", "method": {"name": "r²SCAN+rVV10", "program": "dft", "known_error": "In our tests on 74 crystals, 83 quadrupole couplings of various elements lay typically 10% from the measured ones, and within 25% four times in five, though small ones can be far off."}, "notes": ["The gradients are for atoms at rest. Vzz is the tensor's principal value of largest size. A coupling is the size of eQVzz/h, for the isotope's tabulated quadrupole moment Q (Stone, IAEA, INDC(NDS)-0833, 2021).", "The remaining notes are on the crystal's structure and ground state.", "The gap of a halide in r²SCAN+rVV10 is typically 25 to 35% too narrow, by our tests."], "caution": "Some of these results are doubtful; see the notes after them.", "structure": {"cell": {"a": 12.836, "b": 3.995, "c": 7.286, "beta": 104.86}, "sites": [["K", "2a", 0, 0, 0], ["Nb", "2b", 0, 0.4383, 0.5], ["O", "2b", 0, 0.9973, 0.5], ["Br", "4c", 0.1475, 0.5066, 0.3265], ["Cl", "4c", 0.1326, 0.5045, 0.798]], "relaxed_in": "r²SCAN+rVV10", "starting_structure": "a calculated one from the Open Quantum Materials Database"}, "values": {"sites": {"K": {"Vzz_1e21_V_per_m2": -0.39, "asymmetry": 0.95, "isotope": "39K", "quadrupole_coupling_size_MHz": 0.568, "highest_NQR_line_MHz": 0.324}, "Nb": {"Vzz_1e21_V_per_m2": -13.2, "asymmetry": 0.17, "isotope": "93Nb", "quadrupole_coupling_size_MHz": 102, "highest_NQR_line_MHz": 17.0}, "O": {"Vzz_1e21_V_per_m2": -1.79, "asymmetry": 0.38, "isotope": "17O", "quadrupole_coupling_size_MHz": 1.11, "highest_NQR_line_MHz": 0.323}, "Br": {"Vzz_1e21_V_per_m2": 19.0, "asymmetry": 0.39, "isotope": "79Br", "quadrupole_coupling_size_MHz": 142, "highest_NQR_line_MHz": 72.8}, "Cl": {"Vzz_1e21_V_per_m2": 8.58, "asymmetry": 0.34, "Vzz_axis": "towards a neighbouring Nb", "isotope": "35Cl", "quadrupole_coupling_size_MHz": 17.0, "highest_NQR_line_MHz": 8.63}}}, "ground_state": {"method": "r²SCAN+rVV10", "program": "dft", "energy_above_hull_meV_per_atom": 5, "magnetic_order": "none"}, "notes_on_the_results": {"notes": ["By Löwdin's projections, Cl's p orbital along the axis of Vzz holds 1.72 electrons, and the two across it 1.87 each on average. These counts move charge from anions to cations, so they compare only between sites with like neighbours, and to about 0.03 electron. In our tests an imbalance of under 0.2 electron followed the gradient poorly.", "Where the asymmetry is near 1, Vzz's sign and axis say little."]}, "run_times": {"this_property": ["r²SCAN+rVV10 single point with electric field gradients (7 atoms, 225 k-points): 53 s on 4 vCPUs (Intel Xeon).", "r²SCAN+rVV10 single point (7 atoms, 225 k-points): 25 s on 4 vCPUs (Intel Xeon).", "Together these used 5.2 vCPU-minutes."]}}